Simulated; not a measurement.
{"formula": "Mg3Zn2Ga3", "space_group": "Cmcm", "property": "optical response and colour of a metal", "method": {"name": "r²SCAN", "program": "dft", "known_error": "In our tests on 21 metals, its reflectance near 633 nm missed the measured one by 4 percentage points in the median, but by 19 to 28 in copper, TiN and AuAl₂, and in an earlier test by 38 in VN."}, "notes": ["The spectrum is that of independent particles, without local fields or spin–orbit coupling. The free electrons' damping isn't calculated, but taken as 0.1 eV. The transitions between bands are smeared by 0.1 eV, and their lifetimes, which would smooth peaks and dips, are left out.", "A reflectance is a flat surface's at normal incidence, and the colour is that of its mirror reflection in daylight. They and ε are means over polarisations. The film is free-standing and has that mean ε, and the sunlight is AM1.5G. The sphere is far smaller than the wavelength, and a value for a range is a mean over photon energy. The dip is the lowest clear local minimum from 390 to 750 nm, and its place is only rough.", "The lowest plasmon is taken as the first energy at which ε₁ rises through zero with an ε₂ under 2, or under 5 if that zero is sharp. The strongest peak of energy loss can lie far higher. Over 8 eV ε₁ often grazes zero, so the plasmon can be many eV wide, and another zero could have counted. Its energy hasn't been tested against measurement."], "values": {"unscreened_plasma_energy_of_free_electrons_eV": 5.84, "least_unscreened_plasma_energy_over_polarisations_eV": 4.89, "polarisation_of_plasmon_and_onset": "along a", "lowest_plasmon_eV": 13.06, "interband_onset_eV": null, "reflectance_percent": {"450 nm": 75, "550 nm": 71, "633 nm": 67, "650 nm": 67}, "permittivity_at_633_nm": {"ε1": -13, "ε2": 30}, "dip_in_reflectance": {"wavelength_nm": 650, "reflectance_percent": 67}, "interband_ε2": {"0.5 eV": 96, "0.75 eV": 64, "1 eV": 48, "1.25 eV": 48, "1.5 eV": 41, "2 eV": 29, "3 eV": 15, "5 eV": 2.8}, "plasmonic_quality_−ε1/ε2_at_633_nm": 0.45, "colour_CIELAB": {"L*": 87, "a*": -1, "b*": -3, "C*": 3}, "sunlight_absorbed_by_an_opaque_piece_percent": 26, "daylight_through_a_10_nm_film_percent": 12, "width_of_hyperbolic_range_eV": 0.0, "absorption_of_a_small_sphere_in_water_um2_per_um3": {"400 to 700 nm": 7.8, "700 to 1350 nm": 3.2}, "mean_interband_ε2_from_800_to_2500_nm": 56}, "structure": {"cell": {"a": 4.194, "b": 9.978, "c": 13.857}, "sites": [["Mg", "4c", 0, 0.1485, 0.25], ["Mg", "8f", 0, 0.4246, 0.1158], ["Zn", "8f", 0, 0.2863, 0.6064], ["Ga", "4c", 0, 0.8666, 0.25], ["Ga", "8f", 0, 0.1148, 0.0402]], "relaxed_in": "r²SCAN", "starting_structure": "a calculated one from the Alexandria database"}, "ground_state": {"method": "r²SCAN", "program": "dft", "energy_above_hull_meV_per_atom": 38, "magnetic_order": "none"}, "notes_on_the_results": {"notes": ["The free electrons' plasma energy is 5.84 eV (6.4 along a, 4.9 along b and 6.2 along c). The plasmon is given for light polarised along a, where the crystal conducts best. That polarisation's ε₁ first rises through zero at 1.83 eV, but with an ε₂ of 20 that is too damped to count as a plasmon. The lowest zero that is sharp, or has little loss, is the plasmon at 13.06 eV.", "For light polarised along a, the ε₂ of the transitions between bands is already over 1 at 0.3 eV, the lowest energy that is looked at, so no onset is given. A clear window, in which it stays under 1 just above the plasmon, is looked for only where the plasmon lies under 5 eV.", "At 633 nm, by axis, ε is 6.4 + 22i along a, −22 + 39i along b and −24 + 29i along c. Depending on the polarisation, it reflects 51% along a, 75% along b and 76% along c, a contrast of 25 points.", "The absorption of a small sphere of it in water has no strong, clear peak between 0.5 and 5 eV, but rises to 77 μm² per μm³ by 5 eV. The sphere's plasmon needs ε₁ near −3.5 and a small ε₂.", "From 1.83 eV to 2.28 eV, ε₁ is negative for one polarisation and positive for another, and that is the widest of several such stretches. But to count as hyperbolic it has to be larger in size than ε₂ in both, and no such range is 0.05 eV wide. Within that stretch it comes nearest at 2.04 eV, where ε is 9.8 + 26i along a, −23 + 35i along b and −23 + 27i along c."]}, "run_times": {"this_property": ["r²SCAN single point with independent-particle optics (16 atoms, 288 k-points, 144-point k-mesh for the optics, 181 bands, k·p interpolation between the k-points): 8.2 min on 4 vCPUs (AMD EPYC 7R43)."]}}